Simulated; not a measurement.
{"formula": "Na3AlCr2Se6", "space_group": "C2/m", "property": "magnetic ground state among collinear orders", "method": {"name": "r²SCAN", "program": "dft", "known_error": "On insulators without a U in our tests, it told rightly whether a magnet has a net moment or is an antiferromagnet in 124 of 135, missed measured ordered moments by 0.4 μB on average, and gave an order to 9 of 22 that really have none. Its competing phases and elements may have used any of our builds. Put on one zero, their energies agreed within 0.13 meV per atom in nine of ten, but about one magnetic run in fifty ended in another state."}, "notes": ["The moments are spins alone, and a site's is that within a sphere whose radius is about 0.4 of its atom's shortest bond.", "A label such as Se1 counts that element's sites, in the structure's order."], "caution": "Some of these results are doubtful; see the notes after them.", "structure": {"cell": {"a": 6.504, "b": 11.264, "c": 7.142, "beta": 107.65}, "sites": [["Na", "2a", 0, 0, 0], ["Na", "4g", 0, 0.3323, 0], ["Al", "2d", 0, 0.5, 0.5], ["Cr", "4h", 0, 0.1666, 0.5], ["Se", "4i", 0.2343, 0, 0.7033], ["Se", "8j", 0.2343, 0.3332, 0.7029]], "relaxed_in": "r²SCAN", "starting_structure": "a calculated one from the Alexandria database"}, "values": {"magnetic_order": "ferromagnetic", "kind_of_order_is_decided_in_this_method": false, "net_moment_μB_per_formula_unit": 6.0, "magnetisation_T": 0.28, "site_moments_μB": {"Al": 0.04, "Cr": 2.96, "Se1": -0.07, "Se2": -0.07}, "list_of_orders": [{"order": "parallel spins", "energy_meV_per_magnetic_atom": 0}, {"order": "spins opposed in none of the Cr–Cr pairs at 3.75 Å and all at 7.14 Å", "energy_meV_per_magnetic_atom": 0.4}, {"order": "spins opposed in 1/3 of the Cr–Cr pairs at 3.75 Å and 1/4 at 7.14 Å", "energy_meV_per_magnetic_atom": 6.3}, {"order": "spins opposed in 1/3 of the Cr–Cr pairs at 3.75 Å and 3/4 at 7.14 Å", "energy_meV_per_magnetic_atom": 6.4}, {"order": "spins opposed in all of the Cr–Cr pairs at 3.75 Å and half at 7.14 Å", "energy_meV_per_magnetic_atom": 35}]}, "ground_state": {"method": "r²SCAN", "program": "dft", "energy_above_hull_meV_per_atom": 15}, "notes_on_the_results": {"notes": ["By their coarse meshes of k-points, the list's energies can be several meV off.", "The magnetic order is undecided, since the lowest states are too close to rank with confidence. One of them has opposed spins and no net moment, and the values are for another.", "This is the lowest state found from 14 collinear starts. The list's distances and energies, per Cr, are from rougher runs with fewer k-points, on the structure relaxed from parallel spins. With the full k-points, and relaxed only where that promised a gain, the best other state lies 0.3 meV per Cr higher. The gap depends on the order: in r²SCAN and on the same k-points, another state, with opposed spins and no net moment, has a gap that is 0.11 eV wider. The list leaves out further states, from +6.8 up.", "Without a U, the gap in r²SCAN of a compound with moments on an open d shell can be several times too narrow."]}}